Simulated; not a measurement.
{"material": "I4₁/amd YSi₂(001) on Im-3m Mo(100)", "family": "joints between two conductors", "design": {"substrate": "Mo", "film": "YSi2", "fit": 1}, "method": "One abrupt interface between two stoichiometric slabs in vacuum, at 0 K, with the film strained to the substrate. Indices are on the axes of each space group's standard setting. Each crystal was relaxed beforehand in r²SCAN+rVV10 in VASP. The learned potential PET-MAD ranked its faces and endings, and with D3 chose the arrangement, and but for magnetic metals and some other magnets set the film's thinning and inner displacements and each slab's far face, which DFT holds as they are. r²SCAN+rVV10 in our DFT code (PAW, 480 eV, dipole correction) relaxed up to 6 Å on each side of the interface, and the same atoms of each slab alone, for up to three pairs of endings. The values are those of the pair with the highest work of separation less the cost of its two cuts, which is the potential's less what the bare slabs gain in DFT.", "check_against_measurements": {"summary": "The works were compared with published values for 30 pairs. The 6 pairs of solid elements, whose values rest on estimated surface energies, were 0.27 J/m² off (root mean square), but the 24 of a metal on a carbide, nitride or boride, mostly measured as liquid drops and then raised by 28% (the median by which the solid metals' calculated surface energies exceed their liquids' measured surface tensions), were 1.3 J/m² too high on average, and their differences hardly beat predicting none (1.15 against 1.26 J/m²). The work functions of 41 faces, nearly all of elements, were 0.31 eV off, and 0.11 eV too low on average. Works between other compounds, and the distance, are unchecked. About a fifth of the library was added after this comparison: most of its magnets, ordered alloys and semimetals, every crystal of over 24 atoms, and those with Pr, Nd or a noble gas.", "properties": {"work of separation": {"bar": "missed, with an error in a change of 1.18 J/m², against a bar of 0.45 and 1.44 for predicting no change", "least_change_taken_as_resolved": "1.45 J/m²"}, "contact potential": {"bar": "missed, with an error in a change of 0.41 eV, against a bar of 0.30 and 0.82 for predicting no change", "least_change_taken_as_resolved": "0.45 eV"}}}, "warnings": ["Nothing tests whether the two crystals would react, or whether this interface could be grown. Other faces, endings or oxygen contents can give very different values."], "caution": "Some of these results are doubtful; see the notes after them.", "substrate": {"formula": "Mo", "space_group": "Im-3m", "lattice_lengths_A": [3.149, 3.149, 3.149], "face": "(100)", "cells_in_the_ending": 1, "outer_planes_before_relaxing": "Mo, Mo at 1.6 Å", "bare_work_function_eV": 4.02}, "film": {"formula": "YSi2", "space_group": "I4_1/amd", "lattice_lengths_A": [3.953, 3.953, 14.593], "face": "(001)", "cells_in_the_ending": 1, "outer_planes_before_relaxing": "Si, Y at 1.2 Å, Si at 2.4 Å", "note": "The lattice lengths are the unstrained crystal's, and the bare levels the strained film's.", "bare_work_function_eV": 4.54}, "fit": "5 cells of YSi₂(001) on 8 of Mo(100), with [120] along [01-1], in 79.3 Å² and 124 atoms; the film is strained by +0.8% and +0.8% in the plane and −1.1% along its normal", "values": {"work_of_separation_J_per_m2": 4.47, "shortest_distance_across_A": 2.44, "contact_potential_eV": 0.53}, "standard_errors": {}, "definitions": {"work_of_separation_J_per_m2": "The energy to part the interface into two relaxed slabs, with the film still strained.", "shortest_distance_across_A": "The shortest distance between an atom of the substrate and one of the film.", "contact_potential_eV": "The film's work function less the substrate's, on the bare faces that join."}, "search": ["the learned potential PET-MAD, with D3's dispersion, relaxed 32 placings, and has a work of separation of 4.49 J/m² for this one", "YSi₂ ends, before relaxing and in one cell of its face, in Si, Y at 1.2 Å, Si at 2.4 Å"], "other_endings": [], "bonding": "shortest distance across 2.44 Å (Si–Mo, the film's atom first); contacts within 1.17 times their covalent radii and 0.7 Å of both atoms' shortest: Si–Mo 34.0 per nm² at 2.44–2.87 Å", "structure": {"cell_A": [[6.298, 6.298, 0.0], [-6.298, 6.298, 0.0], [0.0, 0.0, 38.4]], "symbols": "Mo Mo Mo Mo Mo Mo Mo Mo Mo Mo Mo Mo Mo Mo Mo Mo Mo Mo Mo Mo Mo Mo Mo Mo Mo Mo Mo Mo Mo Mo Mo Mo Mo Mo Mo Mo Mo Mo Mo Mo Mo Mo Mo Mo Mo Mo Mo Mo Mo Mo Mo Mo Mo Mo Mo Mo Mo Mo Mo Mo Mo Mo Mo Mo Si Y Si Si Y Si Si Y Si Si Y Si Si Y Si Si Y Si Si Y Si Si Y Si Si Y Si Si Y Si Si Y Si Si Y Si Si Y Si Si Y Si Si Y Si Si Y Si Si Y Si Si Y Si Si Y Si Si Y Si", "substrate_atoms": 64, "positions_from_the_learned_potential_A": [[-1.56, 4.73, 6.53], [-3.15, 3.15, 7.88], [-1.57, 4.72, 9.54], [-3.15, 3.15, 11.08], [-1.58, 4.72, 12.67], [3.15, 9.45, 14.21], [-1.6, 4.73, 15.78], [3.08, 9.4, 17.31], [-1.56, 7.88, 6.53], [-3.15, 6.3, 7.88], [-1.57, 7.87, 9.54], [-3.15, 6.3, 11.08], [-1.57, 7.88, 12.68], [-3.16, 6.3, 14.2], [-1.59, 7.9, 15.8], [-3.12, 6.34, 17.28], [-4.71, 7.88, 6.53], [-6.29, 6.3, 7.88], [-4.72, 7.87, 9.54], [0.0, 0.0, 11.08], [1.57, 1.58, 12.69], [-0.0, 0.01, 14.22], [1.55, 1.59, 15.85], [-0.02, 0.09, 17.37], [1.58, 4.73, 6.53], [0.0, 3.15, 7.88], [1.58, 4.72, 9.54], [0.0, 3.15, 11.08], [1.58, 4.73, 12.68], [-0.0, 3.15, 14.22], [1.58, 4.71, 15.79], [-0.03, 3.25, 17.4], [1.58, 7.88, 6.53], [0.0, 6.3, 7.88], [1.58, 7.87, 9.54], [0.0, 6.3, 11.08], [1.58, 7.87, 12.68], [0.0, 6.3, 14.24], [1.56, 7.86, 15.79], [-0.06, 6.3, 17.4], [-4.71, 4.73, 6.53], [0.0, 9.45, 7.88], [-4.72, 4.72, 9.54], [-0.0, 9.45, 11.08], [1.57, 11.02, 12.67], [-0.01, 9.45, 14.23], [-4.74, 4.75, 15.79], [0.0, 9.43, 17.39], [-1.56, 11.03, 6.53], [-3.15, 9.45, 7.88], [-1.57, 11.02, 9.54], [3.15, 3.15, 11.08], [4.72, 4.72, 12.69], [3.15, 3.15, 14.23], [-1.54, 11.0, 15.86], [-3.22, 9.36, 17.42], [-1.56, 1.58, 6.53], [3.15, 6.3, 7.88], [-1.57, 1.58, 9.54], [3.15, 6.3, 11.08], [-1.57, 1.57, 12.69], [3.16, 6.3, 14.2], [-1.54, 1.59, 15.85], [3.32, 6.27, 17.26], [-1.94, 6.23, 31.87], [0.59, 7.49, 30.79], [-1.93, 6.24, 29.59], [-0.04, 5.6, 28.36], [-1.3, 8.12, 27.17], [-0.04, 5.6, 26.05], [0.59, 7.49, 24.83], [-1.94, 6.2, 23.69], [0.65, 7.46, 22.56], [-1.33, 8.09, 21.36], [-0.03, 5.56, 20.51], [1.71, 4.9, 18.44], [1.84, 4.97, 31.87], [4.37, 6.23, 30.79], [1.85, 4.98, 29.59], [3.74, 4.34, 28.36], [2.48, 6.86, 27.17], [3.74, 4.34, 26.05], [4.37, 6.23, 24.83], [1.86, 4.97, 23.72], [4.39, 6.26, 22.47], [2.48, 6.8, 21.16], [3.9, 4.31, 20.21], [-1.54, 7.96, 18.71], [3.1, 8.75, 31.87], [-0.67, 3.72, 30.79], [3.11, 8.76, 29.59], [-1.3, 1.82, 28.36], [-2.56, 4.34, 27.17], [-1.3, 1.82, 26.05], [-0.67, 3.71, 24.83], [3.13, 8.75, 23.67], [-0.58, 3.59, 22.47], [-2.55, 4.29, 21.26], [-1.5, 1.85, 19.9], [-4.72, 4.84, 18.45], [0.58, 1.2, 31.87], [-3.19, 8.75, 30.79], [0.59, 1.2, 29.59], [-3.82, 6.86, 28.36], [1.22, 3.08, 27.17], [-3.81, 6.86, 26.05], [-3.19, 8.75, 24.83], [0.59, 1.18, 23.73], [-3.36, 8.83, 22.45], [1.3, 2.88, 19.49], [-3.75, 6.84, 20.34], [-1.83, 4.65, 18.59], [-0.68, 10.01, 31.87], [-4.45, 4.97, 30.79], [-0.67, 10.01, 29.59], [1.22, 9.38, 28.36], [-0.04, 11.9, 27.17], [1.22, 9.38, 26.05], [-4.45, 4.97, 24.83], [-0.69, 10.03, 23.7], [-4.49, 5.02, 22.53], [-0.03, 12.05, 21.08], [1.15, 9.4, 20.56], [1.72, 7.65, 18.51]], "relaxed_positions_A": [[-1.56, 4.73, 6.53], [-3.15, 3.15, 7.88], [-1.57, 4.72, 9.54], [-3.15, 3.15, 11.08], [-1.57, 4.72, 12.7], [3.16, 9.45, 14.2], [-1.58, 4.73, 15.79], [3.09, 9.4, 17.3], [-1.56, 7.88, 6.53], [-3.15, 6.3, 7.88], [-1.57, 7.87, 9.54], [-3.15, 6.3, 11.08], [-1.57, 7.87, 12.7], [-3.16, 6.3, 14.19], [-1.58, 7.89, 15.8], [-3.09, 6.32, 17.28], [-4.71, 7.88, 6.53], [-6.29, 6.3, 7.88], [-4.72, 7.87, 9.54], [0.0, 0.0, 11.08], [1.57, 1.58, 12.71], [0.0, 0.0, 14.19], [1.56, 1.57, 15.84], [-0.04, 0.04, 17.3], [1.58, 4.73, 6.53], [0.0, 3.15, 7.88], [1.58, 4.72, 9.54], [0.0, 3.15, 11.08], [1.57, 4.72, 12.7], [-0.01, 3.14, 14.2], [1.58, 4.71, 15.79], [-0.03, 3.23, 17.35], [1.58, 7.88, 6.53], [0.0, 6.3, 7.88], [1.58, 7.87, 9.54], [0.0, 6.3, 11.08], [1.57, 7.87, 12.69], [0.01, 6.3, 14.2], [1.57, 7.86, 15.79], [-0.05, 6.3, 17.34], [-4.71, 4.73, 6.53], [0.0, 9.45, 7.88], [-4.72, 4.72, 9.54], [0.0, 9.45, 11.08], [1.57, 11.02, 12.7], [-0.01, 9.44, 14.21], [-4.74, 4.74, 15.81], [0.02, 9.42, 17.35], [-1.56, 11.03, 6.53], [-3.15, 9.45, 7.88], [-1.57, 11.02, 9.54], [3.15, 3.15, 11.08], [4.72, 4.72, 12.7], [3.16, 3.15, 14.21], [-1.54, 11.01, 15.84], [-3.2, 9.36, 17.35], [-1.56, 1.58, 6.53], [3.15, 6.3, 7.88], [-1.57, 1.58, 9.54], [3.15, 6.3, 11.08], [-1.57, 1.58, 12.69], [3.15, 6.29, 14.18], [-1.54, 1.58, 15.82], [3.27, 6.31, 17.23], [-1.91, 6.24, 31.88], [0.61, 7.5, 30.8], [-1.9, 6.24, 29.6], [-0.01, 5.6, 28.37], [-1.27, 8.12, 27.18], [-0.01, 5.6, 26.07], [0.62, 7.49, 24.84], [-1.91, 6.22, 23.74], [0.64, 7.47, 22.58], [-1.32, 8.14, 21.37], [-0.03, 5.6, 20.52], [1.7, 4.87, 18.44], [1.87, 4.98, 31.88], [4.39, 6.24, 30.8], [1.88, 4.98, 29.6], [3.77, 4.34, 28.37], [2.51, 6.86, 27.18], [3.77, 4.35, 26.07], [4.4, 6.23, 24.84], [1.89, 4.99, 23.76], [4.39, 6.27, 22.51], [2.5, 6.8, 21.16], [3.92, 4.34, 20.21], [-1.52, 7.96, 18.67], [3.13, 8.75, 31.88], [-0.65, 3.72, 30.8], [3.14, 8.76, 29.6], [-1.27, 1.82, 28.37], [-2.53, 4.34, 27.18], [-1.27, 1.83, 26.07], [-0.64, 3.72, 24.84], [3.14, 8.74, 23.73], [-0.52, 3.58, 22.46], [-2.51, 4.31, 21.32], [-1.46, 1.87, 20.0], [-4.73, 4.83, 18.47], [0.61, 1.2, 31.88], [-3.17, 8.76, 30.8], [0.62, 1.2, 29.6], [-3.79, 6.86, 28.37], [1.25, 3.08, 27.18], [-3.79, 6.86, 26.07], [-3.16, 8.75, 24.84], [0.61, 1.18, 23.75], [-3.35, 8.86, 22.46], [1.3, 2.83, 19.45], [-3.73, 6.84, 20.39], [-1.8, 4.64, 18.59], [-0.65, 10.01, 31.88], [-4.42, 4.98, 30.8], [-0.64, 10.02, 29.6], [1.25, 9.38, 28.37], [-0.01, 11.9, 27.18], [1.25, 9.38, 26.07], [-4.42, 4.97, 24.84], [-0.66, 10.04, 23.74], [-4.44, 5.03, 22.57], [-0.02, 12.06, 21.17], [1.21, 9.41, 20.61], [1.69, 7.67, 18.55]], "largest_force_eV_per_A": 0.077}, "notes_on_the_results": {"known_limit": "The crystals have begun to react or mix, which the values include, where atoms have lost at least half of their shortest bonds to their own crystal and are bonded to the other: 1 Si of YSi₂ (from Si to Mo).", "warnings": ["The joined cell has rearranged, moving an atom of Si in YSi₂ by 1.9 Å, and another search could end elsewhere."]}, "run_times": ["structure search with the learned potential PET-MAD and D3 (124 atoms): 235 s on 16 vCPUs (AMD EPYC).", "r²SCAN+rVV10 relaxation of a slab in our DFT code, 3 runs (60 to 124 atoms): 76 to 353 s each on 16 vCPUs (Intel Xeon).", "r²SCAN+rVV10 single point of a slab in our DFT code, 3 runs (60 to 124 atoms): 33 to 208 s each on 16 vCPUs (AMD EPYC, Intel Xeon)."]}